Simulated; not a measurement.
{"formula": "Ta2WTe6", "space_group": "C2/m", "property": "band gap", "method": {"name": "HSE06, without phonons or spin–orbit coupling, but for the values that name the coupling", "program": "dft", "known_error": "In our tests HSE06 closed several narrow gaps, of up to 0.3 eV, and an optical one of 0.75 eV. A zero can also be false where the real crystal has a lower symmetry."}, "notes": ["The calculation keeps the crystal's symmetry, so it could miss a gap that needs orbitals or charges to order, or atoms to pair."], "structure": {"cell": {"a": 14.983, "b": 3.655, "c": 9.497, "beta": 113.43}, "sites": [["Ta", "4i", 0.3653, 0, 0.7135], ["W", "2a", 0, 0, 0], ["Te", "4i", 0.004, 0, 0.3029], ["Te", "4i", 0.292, 0, 0.3794], ["Te", "4i", 0.3561, 0, 0.9857]], "relaxed_in": "r²SCAN+rVV10", "starting_structure": "a calculated one, made by putting other elements into a structure from the Materials Project or the Crystallography Open Database and relaxing it with the learned potential PET-OMat"}, "values": {"band_gap_eV": 0.0, "band_gap_with_spin_orbit_eV": 0.0}, "ground_state": {"method": "r²SCAN+rVV10", "program": "dft", "energy_above_hull_meV_per_atom": 31, "band_gap_eV": 0.0, "band_gap_with_spin_orbit_eV": 0.0, "magnetic_order": "none"}, "notes_on_the_results": {"notes": ["The valence and conduction bands overlap, by at least 0.32 eV.", "When HSE06 is made self-consistent with spin–orbit coupling, any gap is still under 0.05 eV."]}, "run_times": {"this_property": ["HSE06 single point with band energies (9 atoms, 60 k-points, bands at 8 k-points): 30 s on 16 vCPUs (AMD EPYC).", "HSE06 single point (9 atoms, 60 k-points): 19 s on 16 vCPUs (AMD EPYC).", "HSE06+SOC single point with band energies (9 atoms, 60 k-points, bands at 1 k-point): 1.9 min on 32 vCPUs (AMD EPYC).", "Together these used 75 vCPU-minutes."]}}